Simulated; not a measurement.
{"formula": "Sr3ZnRhO6", "space_group": "R-3c", "property": "surface energy and work function", "of": {"face": "(0 1 -1 2)", "terminations": ["O, with Sr at 1.16 Å beneath it as cut", "O, with SrZn at 1.22 Å beneath it as cut"]}, "method": {"name": "r²SCAN on a slab", "program": "dft", "known_error": "In our r²SCAN tests on four faces of Fe and Ni, work functions were 0.25 to 1.0 eV too low, and Fe's mean surface energy matched measurement; other magnets' are untested."}, "notes": ["The slab was started in the crystal's magnetic order, and no other was tried at the face.", "The surface stress is rough: in our test on one face of a metal, it went from 0.8 to 1.9 N/m with the mesh and the thickness.", "The moments are sizes, for each element's outermost atoms, however deep those lie. Each is within a sphere whose radius is about 0.4 of its atom's shortest bond, so a change in that bond at the face changes the value by that alone.", "The cut isn't flat, but goes round some atoms.", "The cut breaks 19.0 Sr–O (2.49 to 2.72 Å), 6.3 Zn–O (2.08 to 2.30 Å) and 3.2 Rh–O (2.00 Å) bonds per nm², for the two new faces together.", "The slab's two sides differ, so its energy and stress are their means, and any pair of numbers is in the order of the terminations.", "The slab is bare and stoichiometric. A learned potential (PET-OMat) chose its cut and starting positions, from which r²SCAN relaxed it, with its middle held. A reconstruction may have been missed, and no other thickness was tried.", "The remaining notes are on the crystal's structure and ground state.", "r²SCAN can choose the wrong magnetic order, or give one to a crystal that really has none."], "caution": "The crystal's structure or ground state is in some doubt; see the notes after the results.", "structure": {"cell": {"a": 9.607, "c": 11.13}, "sites": [["Sr", "18e", 0.3649, 0, 0.25], ["Zn", "6a", 0, 0, 0.25], ["Rh", "6b", 0, 0, 0], ["O", "36f", 0.0202, 0.1726, 0.3877]], "relaxed_in": "r²SCAN", "starting_structure": "a measured one from the Crystallography Open Database", "slab": {"atoms": 88, "thickness_A": 18.8, "surface_cell": {"a": 6.58, "b": 9.61, "gamma": 90.0}}}, "values": {"mean_surface_energy_J_per_m2": 1.05, "work_function_eV": [4.67, 4.42], "mean_tensile_surface_stress_averaged_over_directions_N_per_m": 0.4, "outer_atoms_move_out_from_slab_middle_A": [{"O": -0.22}, {"O": -0.62}], "moment_within_spheres_of_topmost_atoms_μB": [{"Rh": 0.48}, {"Rh": 0.49}], "their_moment_within_spheres_in_the_crystal_μB": [{"Rh": 0.52}, {"Rh": 0.52}]}, "ground_state": {"method": "r²SCAN", "program": "dft", "energy_above_hull_meV_per_atom": 0, "magnetic_order": "ferromagnetic"}, "notes_on_the_results": {"notes": ["The slab has a gap of 0.20 eV, at whose middle the Fermi level is taken.", "The remaining notes are on the crystal's structure and ground state.", "A distortion to a lower symmetry strains the crystal by up to 1.5% and shifts atoms by up to 0.09 Å, which is averaged out in the structure that is given.", "Without a U, the gap in r²SCAN of a compound with moments on an open d shell can be several times too narrow.", "The ground state leaves out spin–orbit coupling, which is strong on Rh, and can change or remove the moments, and with them the order and any gap."]}, "run_times": {"this_property": ["The learned potential PET-OMat, first guess at the structure, which DFT may not use (44 atoms): 13 s on 4 vCPUs (AMD EPYC).", "The learned potential PET-OMat, screening and relaxations of candidate slabs, 4 runs: from 2.7 min (at most 96 atoms, 1 face) to 8.3 min (at most 200 atoms, 4 faces) on 16 vCPUs (AMD EPYC), summing to 21 min.", "r²SCAN relaxation in a fixed cell, 3 runs (88 atoms, spin-polarised, cell with vacuum): from 8.9 min (24 k-points, 8 steps) to 11 min (24 k-points, 6 steps) on 16 vCPUs (AMD EPYC), summing to 30 min.", "r²SCAN single point, 4 runs (spin-polarised): from 2.8 min (44 atoms, 378 k-points) to 7.3 min (88 atoms, 54 k-points, cell with vacuum) on 16 vCPUs (AMD EPYC), summing to 17 min.", "r²SCAN single point, 2 runs (88 atoms, spin-polarised, cell with vacuum): 5.6 min (36 k-points) and 6.8 min (54 k-points) on 32 vCPUs (AMD EPYC).", "r²SCAN single point with band energies (88 atoms, 54 k-points, bands at 14 k-points, spin-polarised, cell with vacuum): 9.8 min on 32 vCPUs (Intel Xeon).", "Together these used 30 vCPU-hours.", "These runs were for 3 cuts of its faces together."]}}